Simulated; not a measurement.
{"film": "amorphous Ga–Zn oxide (Ga:Zn = 5:1)", "defect": "one added H", "method": "Plane-wave PAW DFT in VASP 6.6.1, with the potentials In_d, Ga_d_GW, Zn, O and H, at 450 eV, in a periodic amorphous cell of about 72 metal atoms, made self-consistent at the one k-point (¼, ¼, ¼). Each run begins with a rough one in PBEsol, which in a charged cell gives a BRMIX warning, as it starts from neutral atoms. Every run is a single point at a structure that r²SCAN relaxed in our DFT code, in a cell that a learned potential had quenched. A defect's structure is a minimum from a search about one site. It needn't be the lowest there, nor its charge the stable one. The cell has one defect for about 100 O, and a uniform background cancels any charge. Its O are matched to the perfect film's by the least movement, which also names any vacant site, and a distance from the defect is from the nearest of that site and its H. The O K edge is the absorption of X-rays by one O's 1s electron, in the dipole approximation, as the mean of three polarisations. The cell is made self-consistent, without spin, with a whole 1s electron or half of one taken from that O and from the cell, in the meta-GGA r²SCAN or LAK. With that density held, the empty levels are found at four special k-points. A line's energy is its level, plus the cost in total energy of the whole hole in the same functional, plus one constant for each method, which puts crystalline ZnO's highest peak at 537.6 eV, the median of seven published spectra, which span 1.1 eV. Lines are Gaussians, 1 eV wide at half height, and there are no vibrations or excitations of a second electron. Everything is for 528 to 548 eV. The edge is where the cross-section first reaches 0.25 Mb, the mean energy is weighted by it, and a peak is a maximum that stands out by 3% of the highest. An initial-state shift is the depth of r²SCAN's 1s level with no hole, less the mean in the perfect cell. For that, the levels of the half of the atoms that lie furthest from the defect are aligned with the perfect cell's. The O is the hydroxyl's, or at a vacancy the one within 4 Å whose level the vacancy changes most, up or down. It's compared with the O at the same site of the perfect film. A film's spectrum would be the mean over all its O. The initial-state shifts aren't corrected for the charged defect's periodic images or background. In, Ga and Zn count as bonded to O within 2.65, 2.35 and 2.5 Å, and to H within 2.45, 2.2 and 2.25, and H to O within 1.3.", "film's_making": "The film is modelled by 8 cubic, periodic and stoichiometric cells of 174 atoms, with no surface and no hydrogen of their own. A learned potential cooled each from a melt, at 10 K/ps from 1,900 to 700 K, at no pressure. r²SCAN relaxed the cells to zero pressure, though a cube keeps a shear stress of about 1 GPa, and aged them: it put a vacancy (neutral, and +2) or a proton at each O, or a hydride beside each metal atom, relaxed, undid that and relaxed again, and kept any form that was over 0.04 eV lower with no O–O or metal–metal bond. A wider search can still find lower ones. A sputtered or ALD film isn't made so, and its structure may differ.", "known_errors": "At three sites in r²SCAN with a whole hole, a 3×3×3 mesh in place of the four k-points changed the cross-section by 1% on average, and moved the edge and peaks by at most 0.1 eV, though a faint peak can come or go. No larger cell was tried, and no second code has repeated a spectrum.", "lab_check": "Six measured peaks of crystalline β-Ga₂O₃, In₂O₃ and Mg(OH)₂ were compared with our nearest ones. On the scale that we had fixed beforehand, from the highest peaks of ZnO and MgO, r²SCAN's with a whole hole were 1.0 eV off on average, or 30% of the peaks' spacing, which misses our bar of 15%. That matched different peaks of MgO, so after seeing the spectra we set the scale here on ZnO alone. On it the miss is 0.5 eV (15%) with a whole hole in either functional, which is no fresh test. Half a hole does as well on the oxides, but gives no separate first peak in the hydroxide. The heights weren't checked, and we found no measured spectrum of a film like these or of a defect.", "series": "O K edges: added H atoms in amorphous Ga–Zn oxide (Ga:Zn = 5:1)", "cell": {"name": "cell 5, site 145", "atoms_with_no_defect": "Ga60 Zn12 O102", "side_Å": 12.83, "film's_density_g/cm³": 5.2}, "charge": "+1", "hydrogen_is": "a hydroxyl", "atoms_within_4_Å_of_the_defect_or_described_below,_by_their_numbers_in_this_cell,_xyz_in_Å": "H 174: 0.00 0.00 0.00; O 86: 0.36 -0.90 -0.06; O 168: -1.94 0.78 -0.55; Ga 11: -0.99 -2.13 0.52; Ga 13: 1.80 -1.18 -1.26; O 152: -0.36 2.16 1.39; O 129: 0.59 2.23 -1.44; O 111: -1.44 -1.25 2.10; Ga 37: -1.15 1.71 -1.97; Ga 51: 0.89 2.91 0.29; O 112: 1.04 -0.66 -2.84; O 149: -2.22 -2.07 -0.92; Zn 65: -2.18 2.42 0.59; O 151: 3.24 -0.08 -0.88; Ga 22: -3.25 -0.46 -0.72; O 91: 0.82 0.27 3.33; Ga 54: -0.67 -1.44 -3.09; O 145: -1.60 0.14 -3.18; O 119: 2.59 2.40 0.74; Ga 56: 0.01 -1.43 3.40; O 97: -0.09 -3.67 0.45; Ga 49: 0.18 2.03 3.14; Ga 41: -2.99 -0.09 2.32; O 173: 2.76 -2.63 -0.72; Ga 35: 3.75 0.85 0.65", "O": "atom 86", "is": "a hydroxyl's O", "neighbours_(and_how_many_O_each_metal_has)": "Ga at 1.89 Å (4 O), Ga at 1.92 Å (4 O); H at 0.972 Å", "from_the_defect_Å": 0.97, "in_the_perfect_film": "Ga at 1.84 Å (4 O), Ga at 1.85 Å (4 O), Ga at 2.02 Å (4 O)", "moved_from_there_Å": 0.75, "initial-state_shift_in_r²SCAN_eV": 1.31, "of_which_the_change_from_the_perfect_film_eV": 1.33, "absorption_in_the_perfect_film": {"cross-section_in_Mb_at_every_0.5_eV_from_528_eV": {"r²SCAN, whole hole": "0.00 0.00 0.00 0.00 0.00 0.00 0.00 0.02 0.06 0.18 0.45 0.86 1.13 1.01 0.75 0.59 0.64 0.94 1.12 0.97 0.85 0.83 0.86 0.82 0.79 0.69 0.55 0.47 0.39 0.34 0.32 0.32 0.31 0.32 0.35 0.35 0.33 0.31 0.31 0.30 0.30", "r²SCAN, half a hole": "0.00 0.00 0.00 0.00 0.00 0.00 0.01 0.03 0.08 0.18 0.34 0.61 0.92 0.97 0.77 0.61 0.65 0.92 1.09 1.09 1.04 1.07 1.11 1.11 1.08 0.94 0.80 0.64 0.53 0.48 0.44 0.40 0.38 0.41 0.45 0.42 0.38 0.37 0.36 0.34 0.33", "LAK, whole hole": "0.00 0.00 0.00 0.00 0.00 0.00 0.00 0.03 0.08 0.22 0.51 0.86 1.05 0.94 0.73 0.59 0.67 0.95 1.02 0.87 0.78 0.80 0.84 0.80 0.77 0.66 0.53 0.46 0.38 0.34 0.33 0.32 0.31 0.32 0.34 0.34 0.32 0.30 0.30 0.29 0.29"}, "peaks_in_eV_(and_Mb)": {"r²SCAN, whole hole": "534.1 (1.13), 536.9 (1.12), 545.3 (0.36)", "r²SCAN, half a hole": "534.3 (1.00), 537.2 (1.10), 539.5 (1.11), 545.0 (0.45)", "LAK, whole hole": "534.0 (1.05), 536.8 (1.04), 538.9 (0.84)"}, "edge_eV": {"r²SCAN, whole hole": 532.66, "r²SCAN, half a hole": 532.77, "LAK, whole hole": 532.56}, "mean_energy_eV": {"r²SCAN, whole hole": 538.72, "r²SCAN, half a hole": 539.2, "LAK, whole hole": 538.69}}, "absorption_with_the_defect": {"cross-section_in_Mb_at_every_0.5_eV_from_528_eV": {"r²SCAN, whole hole": "0.00 0.00 0.00 0.00 0.00 0.00 0.00 0.00 0.00 0.00 0.00 0.02 0.07 0.20 0.49 0.86 1.19 1.32 1.27 1.24 1.27 1.52 1.74 1.36 0.87 0.62 0.46 0.35 0.33 0.34 0.33 0.31 0.29 0.32 0.39 0.48 0.53 0.45 0.37 0.35 0.34", "r²SCAN, half a hole": "0.00 0.00 0.00 0.00 0.00 0.00 0.00 0.00 0.00 0.00 0.01 0.03 0.08 0.16 0.30 0.47 0.59 0.62 0.61 0.78 1.02 1.32 1.87 2.20 1.90 1.38 0.88 0.63 0.57 0.52 0.45 0.38 0.36 0.39 0.46 0.58 0.63 0.56 0.47 0.42 0.40", "LAK, whole hole": "0.00 0.00 0.00 0.00 0.00 0.00 0.00 0.00 0.00 0.00 0.00 0.03 0.08 0.20 0.49 0.89 1.26 1.39 1.28 1.19 1.20 1.41 1.64 1.30 0.84 0.61 0.47 0.35 0.31 0.32 0.32 0.30 0.29 0.31 0.38 0.46 0.51 0.47 0.39 0.36 0.34"}, "peaks_in_eV_(and_Mb)": {"r²SCAN, whole hole": "536.5 (1.32), 538.9 (1.75), 545.9 (0.53)", "r²SCAN, half a hole": "539.5 (2.20), 545.9 (0.63)", "LAK, whole hole": "536.4 (1.39), 539.0 (1.64), 546.0 (0.51)"}, "edge_eV": {"r²SCAN, whole hole": 534.61, "r²SCAN, half a hole": 534.83, "LAK, whole hole": 534.61}, "mean_energy_eV": {"r²SCAN, whole hole": 539.66, "r²SCAN, half a hole": 540.54, "LAK, whole hole": 539.64}}, "change_from_the_perfect_film_eV": {"edge": {"r²SCAN, whole hole": 1.95, "r²SCAN, half a hole": 2.07, "LAK, whole hole": 2.05}, "mean energy": {"r²SCAN, whole hole": 0.94, "r²SCAN, half a hole": 1.35, "LAK, whole hole": 0.95}}, "run_times": ["r²SCAN ground state, with core levels and field gradients, in VASP, 2 runs (174 to 175 atoms): 486 to 496 s each on 16 vCPUs (Intel Xeon).", "r²SCAN single point with a core hole, and its absorption at that density, in VASP, 2 runs (174 to 175 atoms): 1,789 to 2,057 s each on 16 vCPUs (AMD EPYC, Intel Xeon).", "r²SCAN single point with half a core hole, and its absorption at that density, in VASP, 2 runs (174 to 175 atoms): 1,330 to 2,498 s each on 16 vCPUs (AMD EPYC, Intel Xeon).", "LAK single point with a core hole, and its absorption at that density, in VASP, 2 runs (174 to 175 atoms): 2,350 to 2,380 s each on 16 vCPUs (AMD EPYC).", "LAK ground state, with core levels and field gradients, in VASP, 2 runs (174 to 175 atoms): 611 to 659 s each on 16 vCPUs (AMD EPYC, Intel Xeon)."]}